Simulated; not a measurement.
{"case": "S in place of N at the interface of Pt(001) on GaN(0001)", "method": "The results below are calculated by density functional theory, and not measured. Each follows the name of its functional. The learned potential PET-MAD relaxed 97 starting structures. From its lowest and displacements of the best, r²SCAN in our DFT code (PAW, 500 eV, Gaussian smearing of 0.1 eV) relaxed 20 to 0.02 eV/Å on a shifted 4×2 k-mesh, and gave the listed sites' values on 7×4. The slab has a dipole correction. Its two ends are held, at the distance that PET-MAD's relaxation or else the clean cell gave, unless r²SCAN's stress across it was over 0.3 GPa and so reset that. HSE06, also in our DFT code, ran on the whole cell at r²SCAN's structures. Its value is its difference from r²SCAN on 2×2, added to r²SCAN's. Taking that on 2×2 with another shift instead moves the energies and shifts that are given by up to 0.01 eV. For 4 of HSE06's sites our DFT code warned that a state with a gap or unpaired electrons might lie lower, which wasn't pursued. Band edges are the bulk crystal's in the same functional, placed in the cell by the potential at its atoms. For the lower density, only each region's lowest site, and any undistorted rival of a distorted one, were relaxed again by r²SCAN in a wider cell, with spin where they had it and values on 3×3. The meshes leave a change of under about 0.03 eV between the densities unresolved. A site has spin only where a moment is given. Nothing has spin–orbit coupling.", "check_against_measurements": "Too few measurements were found to check this method on compounds: r²SCAN missed 5 measured shifts of the barrier, all but one by hydrogen at an unknown density, by 0.06 eV (root mean square), against 0.14 eV for guessing no change. At contacts on Si and Ge the same method failed its checks of both segregation energies and shifts. No measurement tested a segregation or partition energy at a contact on a compound, which site is lowest, the barriers themselves, or any value in HSE06 or at the lower density.", "numerical_checks": "In 24 cases at contacts, r²SCAN single points in VASP came within 0.08 eV of our DFT code's for one segregation energy each and any shift, and a finer k-mesh moved those by up to 0.04 eV. A longer search found no lower site for that energy but for a form of Se in Si that only a dense sheet can take. A slab thinner by a fifth moved four dopants' energies at one contact by up to 0.07 eV from the semiconductor's interior and 0.13 eV from the metal's.", "limits": "This is one ordered interface at 0 K, with one dopant atom in each cell. It has no steps, dislocations, vacancies, clusters or second phases, which can dominate a real sample, and nothing tests whether so much of the dopant would dissolve.", "interface": "Calculated figures here are r²SCAN's, unless another method is named. Pt (fcc, space group Fm-3m, with a = 3.94 Å before straining) is laid with its (001) face on GaN(0001), and its [1 1 0] direction along the semiconductor's [−2 1 1 0]. The semiconductor has r²SCAN's own lattice, and the contact is strained to fit it, by +1.7% along that direction and −1.1% across it, with a shear strain of 3.1%. This orientation was picked because it fits a small cell, and needn't be the one in which a real film grows. The GaN ends in a plane of 8 Ga. The next plane has 9 Pt, and the one over it 9 Pt. The bonds from the semiconductor to the contact, up to 1.2 times the sum of the covalent radii, are 12 Ga–Pt of 2.46 to 3.04 Å. The slab has 24 Å of the semiconductor under 14 Å of the contact. The contact's far face is held on the strained crystal's sites, and is bare. The clean slab is calculated without spin, though r²SCAN would give the contact moments of up to 0.3 μB an atom, which the real metal lacks. Hydrogen closes 6 of the 8 bonds of the semiconductor's far face, and lone pairs fill the rest. A thick or doped crystal would screen the semiconductor's polarisation, but this slab doesn't, so an electron's energy falls by 0.035 eV for each Å of depth. The learned potential PET-MAD searched over where the contact begins and how the two lie, with single atoms of Pt added or removed, and r²SCAN relaxed 4 of its lowest structures. The lowest of those was taken. Short anneals with that potential then found no lower arrangement of the same atoms. The search may have missed a lower structure, and kept only abrupt ones, so any mixing or further reaction of the two crystals is left out. The structure wasn't compared with a measured one.", "definitions": "The segregation energy is that of the cell with S on the lowest site found at the interface, less that with it on the lowest found in one side's interior, both in place of N. It is negative where the dopant prefers the interface, which reaches from about 4.7 Å under the boundary to 4.1 Å over it. The boundary is the height at which GaN, below, meets Pt. The energies in sites count from that lowest site at the interface. Every cell is neutral and has one dopant, so in an interior too the dopants form a sheet. Its carriers can pass to the other side, 1 to 2 nm away, so that reference isn't a bulk crystal's at a set Fermi level. The shift is the doped cell's barrier for electrons less the clean cell's, from the electrostatic potential at the deep atoms of each side, so that it includes any band bending in the first 1 to 2 nm. The barrier for holes changes by as much the other way. A barrier lies between the Fermi level and a band edge of bulk GaN, and is negative where the Fermi level is in that band. It wasn't tried in place of Ga or Pt or as an interstitial, where it may lie lower.", "warnings": ["HSE06 had a coarse k-mesh here, on which other contacts' shifts were up to about 0.1 eV off.", "Inside GaN the dopant trades some charge with Pt, which lowers that reference by an amount that depends on its depth and density.", "Some of these results are doubtful; see the notes after them."], "dopant_density_in_1e14_per_cm2": 1.42, "segregation_energy_eV": {"from the interior of GaN": {"r2SCAN": -1.94, "HSE06": -2.1}}, "electron_barrier_shift_eV": {"r2SCAN": -0.21, "HSE06": -0.23}, "lowest_site_at_the_interface": {"relaxed_in": "r2SCAN", "place": "the second atomic layer of GaN", "sort": "in place of N", "height_over_the_boundary_A": -1.8, "neighbours": "4 Ga at 2.28 to 2.30 Å", "replaces_atom": 135}, "barriers_eV": {"r2SCAN": {"clean": {"for electrons": 1.58, "for holes": 0.77}, "doped": {"for electrons": 1.37, "for holes": 0.98}}, "HSE06": {"clean": {"for electrons": 2.04, "for holes": 1.16}, "doped": {"for electrons": 1.81, "for holes": 1.39}}}, "at_a_lower_density_in_r2SCAN": {"dopant_density_in_1e14_per_cm2": 0.71, "segregation_energy_eV": {"from the interior of GaN": -1.65}, "electron_barrier_shift_eV": -0.09, "neighbours_at_the_interface": "4 Ga at 2.29 to 2.34 Å"}, "sites": [{"relaxed_in": "r2SCAN", "place": "the interior of GaN", "sort": "in place of N", "height_over_the_boundary_A": -12.3, "neighbours": "4 Ga at 2.23 to 2.26 Å", "replaces_atom": 74, "counts_as_the_interface": false, "energy_eV": {"r2SCAN": 1.94, "HSE06": 2.1}, "raises_the_upper_ends_levels_against_the_lowers_by_eV": {"r2SCAN": 1.4}}, {"relaxed_in": "r2SCAN", "place": "the sixth atomic layer of GaN", "sort": "in place of N", "height_over_the_boundary_A": -7.1, "neighbours": "4 Ga at 2.24 to 2.27 Å", "replaces_atom": 138, "counts_as_the_interface": false, "energy_eV": {"r2SCAN": 1.33}, "raises_the_upper_ends_levels_against_the_lowers_by_eV": {"r2SCAN": 1.14}}, {"relaxed_in": "r2SCAN", "place": "the fourth atomic layer of GaN", "sort": "in place of N", "height_over_the_boundary_A": -4.5, "neighbours": "4 Ga at 2.24 to 2.27 Å", "replaces_atom": 134, "counts_as_the_interface": true, "energy_eV": {"r2SCAN": 0.89, "HSE06": 0.95}, "electron_barrier_shift_eV": {"r2SCAN": -0.81, "HSE06": -0.87}}, {"relaxed_in": "r2SCAN", "place": "the second atomic layer of GaN", "sort": "in place of N", "height_over_the_boundary_A": -1.8, "neighbours": "4 Ga at 2.25 to 2.34 Å", "replaces_atom": 159, "counts_as_the_interface": true, "energy_eV": {"r2SCAN": 0.01, "HSE06": 0.02}, "electron_barrier_shift_eV": {"r2SCAN": -0.21, "HSE06": -0.23}}, {"relaxed_in": "r2SCAN", "place": "the second atomic layer of GaN", "sort": "in place of N", "height_over_the_boundary_A": -1.8, "neighbours": "4 Ga at 2.27 to 2.30 Å", "replaces_atom": 165, "counts_as_the_interface": true, "energy_eV": {"r2SCAN": 0.03}, "electron_barrier_shift_eV": {"r2SCAN": -0.22}}, {"relaxed_in": "r2SCAN", "place": "the second atomic layer of GaN", "sort": "in place of N", "height_over_the_boundary_A": -1.8, "neighbours": "4 Ga at 2.27 to 2.30 Å", "replaces_atom": 129, "counts_as_the_interface": true, "energy_eV": {"r2SCAN": 0.03}, "electron_barrier_shift_eV": {"r2SCAN": -0.22}}, {"relaxed_in": "r2SCAN", "place": "the second atomic layer of GaN", "sort": "in place of N", "height_over_the_boundary_A": -1.8, "neighbours": "4 Ga at 2.28 to 2.30 Å", "replaces_atom": 135, "counts_as_the_interface": true, "energy_eV": {"r2SCAN": 0.0, "HSE06": 0.0}, "electron_barrier_shift_eV": {"r2SCAN": -0.21, "HSE06": -0.23}}], "change_in_an_electrons_potential_energy": {"about": "In r²SCAN, with the dopant on that lowest site: the median over the other atoms in slices of 4 Å, against the deep atoms of GaN.", "height_over_the_boundary_A": [-25, -22, -18, -14, -10, -6, -2, 2, 6, 10, 14], "eV": [0.0, 0.0, 0.0, 0.0, 0.0, 0.0, 0.08, 0.21, 0.21, 0.21, 0.21]}, "structures": {"about": "Cartesian positions in Å, both relaxed in r²SCAN. The doped one has the lowest site at the interface, and began from PET-MAD's relaxed structure. Atoms count from 1.", "cell": [[-6.3657, 0.0, 0.0], [3.1829, -11.0258, 0.0], [0.0, 0.0, 54.1248]], "boundary_z": 32.68, "held_atoms": [1, 2, 9, 10, 17, 18, 25, 26, 33, 34, 41, 42, 49, 50, 57, 58, 65, 66, 67, 68, 69, 70, 197, 198, 202, 203, 207, 208, 212, 213, 217, 218, 222, 223, 227, 228, 232, 233, 237, 238], "clean": ["Ga -1.649 -8.306 8.101", "N -3.176 -9.184 7.463", "Ga -1.585 -8.269 13.302", "N -1.578 -8.264 10.058", "Ga -3.175 -9.188 10.697", "N -3.175 -9.186 12.650", "N -1.583 -8.268 15.248", "Ga -3.174 -9.186 15.897", "Ga -3.176 -5.510 8.145", "N 1.597 -6.432 7.519", "Ga -3.175 -5.511 13.305", "N -3.175 -5.512 10.062", "Ga 1.591 -6.435 10.714", "N 1.600 -6.430 12.658", "N -3.174 -5.511 15.250", "Ga 1.600 -6.430 15.896", "Ga -4.839 -2.793 8.101", "N 0.007 -3.677 7.460", "Ga -4.768 -2.756 13.302", "N -4.759 -2.751 10.058", "Ga 0.008 -3.673 10.696", "N 0.008 -3.673 12.649", "N -4.766 -2.755 15.248", "Ga 0.009 -3.673 15.897", "Ga 1.663 -8.306 8.101", "N 0.007 -9.188 7.520", "Ga 1.601 -8.269 13.302", "N 1.593 -8.264 10.058", "Ga 0.008 -9.176 10.714", "N 0.008 -9.187 12.657", "N 1.600 -8.268 15.248", "Ga 0.009 -9.186 15.896", "Ga 0.007 -5.437 8.101", "N -1.583 -6.432 7.519", "Ga 0.008 -5.509 13.302", "N 0.008 -5.519 10.058", "Ga -1.575 -6.435 10.714", "N -1.584 -6.430 12.658", "N 0.009 -5.511 15.248", "Ga -1.582 -6.430 15.896", "Ga -1.513 -2.793 8.100", "N -3.176 -3.670 7.521", "Ga -1.582 -2.756 13.302", "N -1.592 -2.751 10.058", "Ga -3.175 -3.664 10.714", "N -3.175 -3.675 12.658", "N -1.582 -2.755 15.248", "Ga -3.174 -3.673 15.896", "Ga -3.176 -0.007 8.143", "N -4.768 -0.919 7.519", "Ga 0.008 -11.024 13.306", "N 0.008 -11.022 10.061", "Ga -4.771 -0.923 10.715", "N -4.765 -0.917 12.658", "N 0.009 -11.024 15.250", "Ga -4.766 -0.917 15.896", "Ga -3.176 -10.942 8.103", "N -1.583 -0.919 7.519", "Ga -3.175 -11.022 13.302", "N -6.358 -0.009 10.060", "Ga -1.580 -0.923 10.715", "N -1.584 -0.917 12.658", "N -3.174 -11.023 15.248", "Ga -1.582 -0.917 15.896", "H 1.614 -6.422 6.500", "H 0.007 -9.207 6.501", "H -1.600 -6.422 6.501", "H -3.176 -3.690 6.503", "H -4.783 -0.908 6.500", "H -1.569 -0.908 6.500", "Ga -1.582 -8.267 18.490", "N -3.174 -9.186 17.842", "Ga -1.581 -8.267 23.675", "N -1.582 -8.267 20.436", "Ga -3.173 -9.186 21.083", "N -3.173 -9.186 23.029", "Ga -3.174 -5.511 18.489", "N 1.601 -6.430 17.842", "Ga -3.173 -5.510 23.675", "N -3.173 -5.510 20.435", "Ga 1.601 -6.429 21.083", "N 1.601 -6.429 23.029", "Ga -4.765 -2.754 18.490", "N 0.009 -3.673 17.842", "Ga -4.764 -2.754 23.676", "N -4.765 -2.754 20.436", "Ga 0.010 -3.673 21.083", "N 0.010 -3.673 23.029", "Ga 1.601 -8.267 18.490", "N 0.009 -9.186 17.842", "Ga 1.601 -8.267 23.677", "N 1.601 -8.267 20.436", "Ga 0.010 -9.186 21.083", "N 0.010 -9.186 23.029", "Ga 0.009 -5.511 18.490", "N -1.582 -6.430 17.842", "Ga 0.010 -5.510 23.677", "N 0.010 -5.510 20.435", "Ga -1.582 -6.429 21.083", "N -1.581 -6.429 23.029", "Ga -1.582 -2.754 18.490", "N -3.174 -3.673 17.842", "Ga -1.581 -2.754 23.677", "N -1.582 -2.754 20.436", "Ga -3.173 -3.673 21.083", "N -3.173 -3.672 23.029", "Ga 0.009 -11.024 18.489", "N -4.765 -0.917 17.842", "Ga 0.010 -11.023 23.676", "N 0.010 -11.023 20.435", "Ga -4.765 -0.916 21.083", "N -4.764 -0.916 23.029", "Ga -3.174 -11.024 18.490", "N -1.582 -0.917 17.842", "Ga -3.173 -11.023 23.677", "N -3.173 -11.023 20.436", "Ga -1.582 -0.916 21.083", "N -1.581 -0.916 23.029", "Ga -1.578 -8.263 28.872", "N -1.581 -8.267 25.621", "Ga -3.171 -9.185 26.271", "N -3.170 -9.183 28.218", "N -1.579 -8.266 30.824", "Ga -3.178 -9.185 31.473", "Ga -3.167 -5.508 28.869", "N -3.173 -5.510 25.620", "Ga 1.603 -6.428 26.270", "N 1.604 -6.426 28.217", "N -3.170 -5.511 30.820", "Ga 1.592 -6.430 31.453", "Ga -4.758 -2.753 28.869", "N -4.764 -2.753 25.622", "Ga 0.011 -3.672 26.271", "N 0.013 -3.671 28.217", "N -4.758 -2.753 30.820", "Ga 0.006 -3.675 31.456", "Ga 1.599 -8.267 28.858", "N 1.602 -8.267 25.624", "Ga 0.009 -9.186 26.270", "N 0.007 -9.187 28.215", "N 1.591 -8.265 30.801", "Ga 0.012 -9.177 31.518", "Ga 0.006 -5.512 28.859", "N 0.010 -5.510 25.623", "Ga -1.582 -6.430 26.268", "N -1.583 -6.431 28.213", "N 0.000 -5.513 30.800", "Ga -1.574 -6.417 31.553", "Ga -1.584 -2.756 28.863", "N -1.581 -2.754 25.623", "Ga -3.173 -3.673 26.269", "N -3.172 -3.674 28.214", "N -1.585 -2.761 30.807", "Ga -3.156 -3.676 31.552", "Ga 0.010 -11.022 28.869", "N 0.010 -11.023 25.622", "Ga -4.763 -0.917 26.271", "N -4.762 -0.917 28.217", "N -3.171 -0.002 30.818", "Ga -4.757 -0.920 31.513", "Ga -3.171 -11.023 28.862", "N -3.172 -11.023 25.624", "Ga -1.581 -0.916 26.271", "N -1.581 -0.916 28.217", "N -3.174 -11.019 30.809", "Ga -1.581 -0.917 31.478", "Pt -5.027 -0.096 33.865", "Pt -3.083 -0.698 35.826", "Pt -1.148 -1.300 37.790", "Pt 0.633 -9.864 33.857", "Pt 2.572 -10.491 35.839", "Pt -5.024 -0.087 37.796", "Pt -3.259 -8.671 33.889", "Pt -1.310 -9.264 35.825", "Pt 0.619 -9.868 37.797", "Pt -3.611 -2.535 33.824", "Pt -1.676 -3.153 35.820", "Pt 0.269 -3.755 37.783", "Pt -5.552 -1.917 35.837", "Pt -3.612 -2.536 37.802", "Pt -2.194 -4.971 33.781", "Pt -0.267 -5.597 35.822", "Pt 1.691 -6.206 37.783", "Pt 0.285 -3.756 33.900", "Pt -4.130 -4.365 35.827", "Pt -2.202 -4.977 37.805", "Pt -0.780 -7.414 33.814", "Pt 1.151 -8.040 35.834", "Pt -3.257 -8.658 37.789", "Pt 1.698 -6.214 33.901", "Pt -2.718 -6.809 35.821", "Pt -0.793 -7.417 37.802", "Pt -1.132 -1.297 33.884", "Pt -5.579 -1.917 39.753", "Pt -3.666 -2.515 41.731", "Pt -1.760 -3.114 43.702", "Pt 0.139 -3.714 45.656", "Pt -4.325 -4.312 47.625", "Pt -3.101 -0.685 39.761", "Pt -1.191 -1.286 41.730", "Pt -5.650 -1.890 43.699", "Pt -3.751 -2.489 45.656", "Pt -1.849 -3.087 47.625", "Pt 2.557 -10.487 39.753", "Pt -5.079 -0.067 41.729", "Pt -3.175 -0.665 43.702", "Pt -1.275 -1.264 45.656", "Pt -5.739 -1.862 47.625", "Pt -4.165 -4.368 39.757", "Pt -2.252 -4.964 41.733", "Pt -0.346 -5.565 43.701", "Pt 1.554 -6.164 45.656", "Pt -2.910 -6.763 47.625", "Pt -1.687 -3.132 39.764", "Pt 0.224 -3.738 41.731", "Pt -4.236 -4.341 43.700", "Pt -2.336 -4.939 45.656", "Pt -0.435 -5.538 47.625", "Pt -2.748 -6.815 39.761", "Pt -0.837 -7.413 41.732", "Pt 1.069 -8.016 43.700", "Pt -3.397 -8.615 45.656", "Pt -1.496 -9.213 47.625", "Pt -0.271 -5.580 39.762", "Pt 1.640 -6.192 41.731", "Pt -2.821 -6.793 43.701", "Pt -0.922 -7.389 45.656", "Pt 0.980 -7.988 47.625", "Pt -1.333 -9.262 39.760", "Pt 0.578 -9.862 41.730", "Pt 2.484 -10.466 43.699", "Pt -5.166 -0.039 45.656", "Pt -3.264 -0.637 47.625", "Pt 1.143 -8.031 39.757", "Pt -3.310 -8.644 41.729", "Pt -1.406 -9.242 43.702", "Pt 0.493 -9.840 45.656", "Pt 2.395 -10.438 47.625"], "doped": ["Ga -1.649 -8.306 8.000", "N -3.176 -9.184 7.362", "Ga -1.594 -8.275 13.201", "N -1.582 -8.267 9.958", "Ga -3.180 -9.191 10.596", "N -3.183 -9.192 12.548", "N -1.596 -8.276 15.147", "Ga -3.187 -9.195 15.795", "Ga -3.176 -5.510 8.044", "N 1.597 -6.432 7.418", "Ga -3.184 -5.517 13.204", "N -3.180 -5.515 9.961", "Ga 1.586 -6.439 10.613", "N 1.592 -6.435 12.556", "N -3.187 -5.519 15.149", "Ga 1.587 -6.439 15.794", "Ga -4.839 -2.793 8.000", "N 0.007 -3.677 7.360", "Ga -4.777 -2.762 13.201", "N -4.763 -2.754 9.957", "Ga 0.003 -3.677 10.595", "N 0.000 -3.679 12.548", "N -4.779 -2.763 15.147", "Ga -0.004 -3.682 15.795", "Ga 1.663 -8.306 8.000", "N 0.007 -9.188 7.419", "Ga 1.593 -8.275 13.201", "N 1.589 -8.267 9.957", "Ga 0.003 -9.179 10.613", "N 0.000 -9.193 12.556", "N 1.588 -8.276 15.147", "Ga -0.004 -9.195 15.794", "Ga 0.007 -5.437 8.000", "N -1.583 -6.432 7.418", "Ga -0.001 -5.515 13.201", "N 0.003 -5.522 9.957", "Ga -1.580 -6.439 10.613", "N -1.593 -6.435 12.556", "N -0.004 -5.519 15.147", "Ga -1.596 -6.439 15.794", "Ga -1.513 -2.793 8.000", "N -3.176 -3.670 7.421", "Ga -1.590 -2.762 13.201", "N -1.596 -2.754 9.957", "Ga -3.180 -3.667 10.613", "N -3.183 -3.681 12.557", "N -1.595 -2.763 15.147", "Ga -3.187 -3.682 15.795", "Ga -3.176 -0.007 8.042", "N -4.768 -0.919 7.418", "Ga 0.000 -11.030 13.204", "N 0.003 -11.024 9.960", "Ga -4.776 -0.926 10.613", "N -4.773 -0.922 12.556", "N -0.004 -11.033 15.149", "Ga -4.779 -0.926 15.794", "Ga -3.176 -10.942 8.002", "N -1.583 -0.919 7.418", "Ga -3.183 -11.028 13.200", "N -6.362 -0.012 9.959", "Ga -1.584 -0.926 10.613", "N -1.593 -0.923 12.556", "N -3.187 -11.032 15.147", "Ga -1.595 -0.926 15.795", "H 1.614 -6.422 6.400", "H 0.007 -9.206 6.400", "H -1.600 -6.422 6.400", "H -3.176 -3.690 6.402", "H -4.783 -0.908 6.399", "H -1.569 -0.908 6.399", "Ga -1.600 -8.279 18.387", "N -3.191 -9.197 17.740", "Ga -1.606 -8.284 23.577", "N -1.603 -8.281 20.333", "Ga -3.195 -9.199 20.982", "N -3.198 -9.200 22.928", "Ga -3.191 -5.522 18.387", "N 1.583 -6.441 17.740", "Ga -3.196 -5.530 23.570", "N -3.194 -5.524 20.332", "Ga 1.580 -6.444 20.979", "N 1.577 -6.446 22.923", "Ga -4.783 -2.765 18.388", "N -0.008 -3.684 17.741", "Ga -4.789 -2.769 23.578", "N -4.786 -2.766 20.334", "Ga -0.011 -3.687 20.981", "N -0.013 -3.688 22.927", "Ga 1.583 -8.279 18.387", "N -0.008 -9.197 17.740", "Ga 1.577 -8.281 23.579", "N 1.580 -8.281 20.332", "Ga -0.012 -9.199 20.982", "N -0.014 -9.200 22.927", "Ga -0.008 -5.522 18.387", "N -1.599 -6.441 17.740", "Ga -0.015 -5.530 23.570", "N -0.011 -5.524 20.333", "Ga -1.603 -6.444 20.978", "N -1.605 -6.447 22.923", "Ga -1.600 -2.766 18.388", "N -3.191 -3.684 17.741", "Ga -1.606 -2.765 23.564", "N -1.603 -2.768 20.334", "Ga -3.195 -3.687 20.980", "N -3.198 -3.688 22.927", "Ga -0.009 -11.035 18.388", "N -4.783 -0.928 17.740", "Ga -0.011 -11.036 23.575", "N -0.013 -11.036 20.334", "Ga -4.786 -0.929 20.984", "N -4.789 -0.930 22.933", "Ga -3.191 -11.035 18.388", "N -1.600 -0.928 17.741", "Ga -3.202 -11.036 23.576", "N -3.193 -11.036 20.334", "Ga -1.603 -0.928 20.977", "N -1.606 -0.929 22.921", "Ga -1.609 -8.291 28.786", "N -1.609 -8.288 25.522", "Ga -3.203 -9.198 26.179", "N -3.208 -9.200 28.122", "N -1.610 -8.335 30.729", "Ga -3.253 -9.158 31.406", "Ga -3.198 -5.536 28.791", "N -3.198 -5.535 25.513", "Ga 1.573 -6.442 26.177", "N 1.568 -6.436 28.121", "N -3.181 -5.585 30.731", "Ga 1.558 -6.442 31.404", "Ga -4.797 -2.774 28.552", "N -4.792 -2.770 25.533", "Ga -0.037 -3.701 26.146", "N -0.047 -3.704 28.093", "S -4.813 -2.764 30.830", "Ga -0.280 -3.893 31.627", "Ga 1.564 -8.277 28.770", "N 1.573 -8.279 25.525", "Ga -0.016 -9.201 26.178", "N -0.020 -9.207 28.120", "N 1.554 -8.248 30.704", "Ga 0.017 -9.148 31.489", "Ga -0.031 -5.535 28.787", "N -0.021 -5.535 25.513", "Ga -1.610 -6.454 26.177", "N -1.614 -6.455 28.119", "N -0.058 -5.585 30.724", "Ga -1.608 -6.538 31.494", "Ga -1.618 -2.786 28.819", "N -1.610 -2.763 25.507", "Ga -3.184 -3.702 26.146", "N -3.184 -3.706 28.092", "N -1.634 -2.801 30.766", "Ga -3.004 -3.879 31.679", "Ga -0.015 -11.033 28.804", "N -0.008 -11.037 25.520", "Ga -4.791 -0.909 26.150", "N -4.795 -0.906 28.101", "N -3.169 0.027 30.753", "Ga -4.806 -0.596 31.565", "Ga -3.213 -11.033 28.788", "N -3.210 -11.036 25.523", "Ga -1.611 -0.937 26.190", "N -1.616 -0.949 28.145", "N -3.251 -10.988 30.729", "Ga -1.613 -0.944 31.470", "Pt -4.888 -0.104 33.914", "Pt -2.931 -0.714 35.827", "Pt -1.016 -1.321 37.788", "Pt 0.786 -9.917 33.795", "Pt 2.705 -10.504 35.825", "Pt -4.898 -0.096 37.785", "Pt -3.106 -8.709 33.825", "Pt -1.163 -9.269 35.812", "Pt 0.750 -9.884 37.786", "Pt -3.441 -2.574 33.883", "Pt -1.515 -3.200 35.816", "Pt 0.394 -3.799 37.771", "Pt -5.417 -1.943 35.848", "Pt -3.480 -2.572 37.781", "Pt -1.992 -5.034 33.693", "Pt -0.110 -5.662 35.799", "Pt 1.827 -6.246 37.768", "Pt 0.469 -3.796 33.935", "Pt -3.964 -4.431 35.818", "Pt -2.070 -5.024 37.793", "Pt -0.612 -7.481 33.731", "Pt 1.308 -8.074 35.789", "Pt -3.132 -8.677 37.785", "Pt 1.871 -6.255 33.840", "Pt -2.559 -6.849 35.775", "Pt -0.659 -7.444 37.788", "Pt -0.985 -1.330 33.846", "Pt -5.478 -1.940 39.734", "Pt -3.610 -2.529 41.717", "Pt -1.739 -3.115 43.698", "Pt 0.139 -3.714 45.656", "Pt -4.325 -4.312 47.625", "Pt -3.004 -0.706 39.744", "Pt -1.134 -1.300 41.720", "Pt -5.629 -1.895 43.697", "Pt -3.751 -2.489 45.656", "Pt -1.849 -3.087 47.625", "Pt 2.654 -10.505 39.751", "Pt -5.020 -0.084 41.718", "Pt -3.154 -0.672 43.698", "Pt -1.275 -1.264 45.656", "Pt -5.739 -1.862 47.625", "Pt -4.072 -4.394 39.739", "Pt -2.199 -4.972 41.727", "Pt -0.325 -5.567 43.701", "Pt 1.554 -6.164 45.656", "Pt -2.910 -6.763 47.625", "Pt -1.592 -3.158 39.751", "Pt 0.278 -3.748 41.724", "Pt -4.214 -4.342 43.698", "Pt -2.336 -4.939 45.656", "Pt -0.435 -5.538 47.625", "Pt -2.651 -6.838 39.760", "Pt -0.780 -7.425 41.733", "Pt 1.091 -8.021 43.701", "Pt -3.397 -8.615 45.656", "Pt -1.496 -9.213 47.625", "Pt -0.177 -5.606 39.759", "Pt 1.695 -6.200 41.731", "Pt -2.799 -6.796 43.699", "Pt -0.922 -7.389 45.656", "Pt 0.980 -7.988 47.625", "Pt -1.234 -9.277 39.753", "Pt 0.635 -9.877 41.725", "Pt 2.505 -10.472 43.696", "Pt -5.166 -0.039 45.656", "Pt -3.264 -0.637 47.625", "Pt 1.241 -8.048 39.754", "Pt -3.253 -8.657 41.728", "Pt -1.384 -9.250 43.699", "Pt 0.493 -9.840 45.656", "Pt 2.395 -10.438 47.625"]}, "notes_on_the_results": {"warnings": ["The clean cell has a built-in field, so its band edges are followed to the boundary, and in r²SCAN its barriers change by 0.03 eV for each Å by which that is placed differently.", "In r²SCAN a site about halfway to the interior of GaN differs from the like site there by −0.60 eV, so that reference depends on its depth or its neighbours.", "In r²SCAN the segregation energy from GaN changes by +0.29 eV at the lower density, so the main value isn't a lone dopant's."]}, "run_times": ["r²SCAN relaxation in our DFT code, 23 runs (238 atoms): 472 to 1,872 s each on 16 vCPUs (AMD EPYC, Intel Xeon).", "search of the dopant's sites with the learned potential PET-MAD (238 atoms): 602 s on 16 vCPUs (AMD EPYC).", "r²SCAN single point in our DFT code, 11 runs (238 atoms): 623 to 2,165 s each on 32 vCPUs (AMD EPYC).", "HSE06 single point in our DFT code, 10 runs (238 atoms): 427 to 661 s each on 32 vCPUs (AMD EPYC).", "r²SCAN single point in our DFT code, 10 runs (238 atoms): 188 to 272 s each on 16 vCPUs (AMD EPYC).", "r²SCAN relaxation in our DFT code, 3 runs (476 atoms): 587 to 2,119 s each on 32 vCPUs (AMD EPYC).", "r²SCAN single point in our DFT code, 3 runs (476 atoms): 853 to 1,296 s each on 60 vCPUs (AMD EPYC, Intel Xeon).", "r²SCAN band edges of a bulk crystal in our DFT code, 2 runs (4 atoms): 7 to 9 s each on 16 vCPUs (AMD EPYC).", "HSE06 band edges of a bulk crystal in our DFT code (4 atoms): 11 s on 16 vCPUs (AMD EPYC)."]}